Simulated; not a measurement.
{"formula": "SnCl2", "space_group": "Pnma", "property": "the gap in a hybrid made for molecules, with unscreened exchange at long range", "method": {"name": "a long-range corrected hybrid, starting from the crystal as relaxed in r²SCAN+rVV10", "program": "dft", "settings": {"hybrid": "CAM-B3LYP"}, "run_in": "CAM-B3LYP", "as_run": ["The DFT code calculated the crystal as relaxed in r²SCAN+rVV10, with no atom moved, in CAM-B3LYP, which has 19% exact exchange at short range and 65% at long range, with parameters fitted to molecules."], "in_general": "CAM-B3LYP (Yanai et al., 2004) and LC-ωPBE (Vydrov and Scuseria, 2006) lack a crystal's screening. Spin–orbit coupling and zero-point motion are left out. Allowing for those, in our tests CAM-B3LYP's gaps were 1 to 3 eV too wide in semiconductors and main-group oxides, and LC-ωPBE's 4 to 5, reaching 5 and 7 with partly filled d shells. CAM-B3LYP was within about 1 eV in alkali halides and alkaline-earth fluorides. The DFT code gives the levels and the moments. Our own scripts find the band edges, taking levels between the k-mesh's points from a like hybrid of shorter range."}, "notes": ["The DFT code calculated the crystal as relaxed in r²SCAN+rVV10, with no atom moved, in CAM-B3LYP, which has 19% exact exchange at short range and 65% at long range, with parameters fitted to molecules."], "structure": {"cell": {"a": 7.828, "b": 4.315, "c": 9.305}, "sites": [["Sn", "4c", 0.2306, 0.25, 0.0708], ["Cl", "4c", 0.0226, 0.25, 0.848], ["Cl", "4c", 0.143, 0.25, 0.4222]], "relaxed_in": "r²SCAN+rVV10", "starting_structure": "a measured one from the Crystallography Open Database"}, "values": {"band_gap_by_CAM-B3LYP_in_eV": 6.71}, "notes_on_the_results": {"notes": ["Band gap (CAM-B3LYP): 6.71 eV, indirect, from a point near k = (0, 0.33, 0) to the zone-boundary point k = (0.5, 0, 0.5). The least direct gap is 6.97 eV, at a point near k = (0.43, 0, 0.22). r²SCAN+rVV10's own gap is 3.37 eV, and its least direct gap is 3.60 eV. Here k is in the reciprocal axes of the conventional cell."]}, "run_times": {"this_calculation": ["CAM-B3LYP single point (12 atoms, 20 k-points): 22 s on 16 vCPUs (AMD EPYC).", "The DFT code, double-range-separated hybrid single point with band energies (12 atoms, 20 k-points, bands at 6 k-points): 63 s on 16 vCPUs (AMD EPYC).", "Together these used 23 vCPU-minutes."]}}